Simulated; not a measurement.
{"formula": "Pd3Zn10", "space_group": "Cm", "property": "relaxed structure and formation energy", "method": {"name": "r²SCAN", "program": "dft", "known_error": "On alloys and other crystals with few anions or none in our tests, it missed measured formation enthalpies by 0.05 eV per atom and volumes by 1.5% on average. Its competing phases and elements may have used any of our builds. Put on one zero, their energies agreed within 0.13 meV per atom in nine of ten, but about one magnetic run in fifty ended in another state."}, "notes": ["A learned potential took the relaxation's first steps, and DFT finished it. No distortion of lower symmetry was looked for, except any that an order of spins or orbitals brings, so the crystal may be unstable against one.", "The hull is built from a list of measured and predicted phases of these elements, in the same method. Most of those were relaxed by a learned potential and then loosely by DFT, which in a few left the potential's cell as it was.", "In our tests the cohesive energies of 22 transition metals missed by 0.4 eV per atom on average, and a compound carries its elements' errors in proportion.", "The states at the Fermi level are averaged over about 0.1 eV.", "A label such as Pd1 counts that element's sites, in the structure's order.", "The formation energy is relative to fcc Pd (ferromagnetic in r²SCAN, unlike the real metal; the moments lower that metal by about 10 meV per Pd atom) and hcp Zn.", "Our list of phases has no other structure of this formula, so none was compared.", "The relaxed crystal is itself among the listed phases, one from the Materials Project."], "structure": {"cell": {"a": 9.013, "b": 12.779, "c": 7.758, "beta": 124.37}, "sites": [["Pd", "2a", 0, 0, 0], ["Pd", "2a", 0.3631, 0, 0.6816], ["Pd", "4b", 0.0481, 0.3281, 0.3618], ["Pd", "4b", 0.1841, 0.1827, 0.9829], ["Zn", "2a", 0.0079, 0, 0.3566], ["Zn", "2a", 0.1091, 0, 0.752], ["Zn", "2a", 0.3578, 0, 0.1489], ["Zn", "2a", 0.604, 0, 0.5874], ["Zn", "2a", 0.7091, 0, 0.984], ["Zn", "2a", 0.7148, 0, 0.3389], ["Zn", "4b", 0.0338, 0.3234, 0.7001], ["Zn", "4b", 0.1792, 0.1733, 0.624], ["Zn", "4b", 0.2482, 0.1127, 0.3412], ["Zn", "4b", 0.3151, 0.3117, 0.3167], ["Zn", "4b", 0.361, 0.3629, 0.689], ["Zn", "4b", 0.4221, 0.3199, 0.0639], ["Zn", "4b", 0.4845, 0.1333, 0.9922]], "relaxed_in": "r²SCAN", "before_relaxation": {"source": "a calculated one from the Materials Project", "space_group": "Cm", "cell": {"a": 9.024, "b": 12.8, "c": 7.773, "beta": 124.5}, "sites": [["Pd", "2a", 0, 0, 0], ["Pd", "2a", 0.3618, 0, 0.6839], ["Pd", "4b", 0.0469, 0.329, 0.3613], ["Pd", "4b", 0.1841, 0.1824, 0.9826], ["Zn", "2a", 0.0073, 0, 0.3552], ["Zn", "2a", 0.1015, 0, 0.7458], ["Zn", "2a", 0.357, 0, 0.1415], ["Zn", "2a", 0.6021, 0, 0.5865], ["Zn", "2a", 0.7077, 0, 0.9827], ["Zn", "2a", 0.7155, 0, 0.3403], ["Zn", "4b", 0.0335, 0.3234, 0.6994], ["Zn", "4b", 0.1786, 0.173, 0.623], ["Zn", "4b", 0.249, 0.1112, 0.3401], ["Zn", "4b", 0.3153, 0.3106, 0.3204], ["Zn", "4b", 0.3587, 0.3608, 0.6923], ["Zn", "4b", 0.4212, 0.3211, 0.0671], ["Zn", "4b", 0.4861, 0.1366, 0.9919]]}}, "values": {"formation_energy_eV_per_atom": -0.346, "energy_above_hull_meV_per_atom": 7, "cohesive_energy_eV_per_atom": 2.42, "band_gap_eV": 0.0, "states_at_fermi_level_per_eV_per_atom": 0.26, "unenhanced_sommerfeld_coefficient_mJ_per_K2_per_mol_of_atoms": 0.62, "density_g_per_cm3": 8.76, "volume_Å3_per_atom": 14.18, "magnetic_order": "none", "dimensions_of_bonding": 3, "is_polar": true, "nearest_neighbours_Å": {"Pd–Zn": 2.54, "Zn–Zn": 2.57}, "neighbours": {"Pd1": "11 Zn (10 at 2.54 to 2.74 and 1 at 3.18 Å) and 2 Pd at 2.91 Å", "Pd2": "12 Zn at 2.63 to 2.74 Å [icosahedron]", "Pd3": "11 Zn at 2.55 to 2.72 Å and 1 Pd at 2.92 Å", "Pd4": "11 Zn at 2.55 to 2.99 Å and 2 Pd at 2.91 and 2.92 Å", "Zn1 and Zn6": "11 Zn at 2.57 to 3.17 Å and 2 Pd at 2.72 to 2.74 Å", "Zn2": "7 Zn (6 at 2.59 to 2.66 and 1 at 3.17 Å) and 4 Pd (1 at 2.61, 1 at 2.64 and 2 at 2.78 Å)", "Zn3": "7 Zn at 2.59 to 2.82 Å and 5 Pd (4 at 2.70 and 1 at 2.74 Å) [icosahedron]", "Zn4": "9 Zn at 2.62 to 3.01 Å and 4 Pd (1 at 2.65, 2 at 2.67 and 1 at 3.18 Å)", "Zn5": "2 Pd at 2.55 and 2.64 Å and 9 Zn at 2.61 to 2.92 Å", "Zn7": "3 Pd (1 at 2.56, 1 at 2.69 and 1 at 2.70 Å) and 10 Zn at 2.57 to 3.04 Å", "Zn8 and Zn10": "8 Zn at 2.57 to 3.02 Å and 3 Pd at 2.59 to 2.76 Å", "Zn9": "8 Zn at 2.62 to 3.01 Å and 4 Pd (2 at 2.65 and 2 at 2.72 Å)", "Zn11": "3 Pd (2 at 2.55 and 1 at 2.65 Å) and 8 Zn at 2.64 to 3.04 Å", "Zn12": "4 Pd at 2.54 to 2.76 Å and 7 Zn at 2.58 to 3.01 Å", "Zn13": "7 Zn at 2.58 to 2.85 Å and 4 Pd (2 at 2.63, 1 at 2.74 and 1 at 2.99 Å)"}, "lowest_mixture_of_other_formulas": [{"formula": "PdZn3", "space_group": "I4/mmm", "share_of_atoms": 0.8, "formation_energy_eV_per_atom": -0.376, "structure_is_from": "the Materials Project"}, {"formula": "Pd2Zn11", "space_group": "I-43m", "share_of_atoms": 0.2, "formation_energy_eV_per_atom": -0.261, "structure_is_by_analogy": true}], "energy_above_that_mixture_meV_per_atom": 7}, "notes_on_the_results": {"notes": ["No lower state came from starting with parallel spins."]}, "run_times": {"relaxation_and_ground_state": ["The learned potential PET-MAD, first guess at the structure, which DFT may not use (26 atoms): 10 s on 4 vCPUs (Intel Xeon).", "r²SCAN single point, 5 runs (26 atoms): from 82 s (96 k-points, light settings) to 3.8 min (256 k-points) on 4 vCPUs, summing to 12 min.", "r²SCAN relaxation (26 atoms, 96 k-points, 5 steps): 2.8 min on 4 vCPUs (Intel Xeon 6975P-C).", "r²SCAN relaxation (26 atoms, 256 k-points, 4 steps): 84 s on 16 vCPUs (AMD EPYC).", "r²SCAN single point with band energies (26 atoms, 108 k-points, bands at 173 k-points): 7.0 min on 4 vCPUs (Intel Xeon 6975P-C).", "Together these used 1.8 vCPU-hours."]}}